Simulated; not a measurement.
{"formula": "Na4BiInO6", "space_group": "C2", "property": "band gap under pressure", "method": {"name": "r²SCAN, from cells of slightly less and more volume with the shape and atoms relaxed, at 0 K", "program": "dft", "known_error": "In our tests of r²SCAN on nine mostly stiff crystals without moments, the gap's dE/d ln V was on average 1.0 eV from the measured one and its dE/dP 7 meV per GPa, though a soft crystal's error per GPa can be many times that."}, "notes": ["The slopes leave out spin–orbit coupling, which can change them.", "The remaining notes are on the crystal's structure and ground state.", "The gap of an oxide of Zn, Cd, In or tetravalent Sn in r²SCAN is often half the real one."], "structure": {"cell": {"a": 5.667, "b": 9.795, "c": 5.787, "beta": 109.36}, "sites": [["Na", "2a", 0, 0, 0], ["Na", "2a", 0, 0.3178, 0], ["Na", "2a", 0, 0.6609, 0], ["Na", "2b", 0, 0.1593, 0.5], ["Bi", "2b", 0, 0.492, 0.5], ["In", "2b", 0, 0.8265, 0.5], ["O", "4c", 0.2113, 0.6548, 0.7197], ["O", "4c", 0.2369, 0.4804, 0.2826], ["O", "4c", 0.2486, 0.3431, 0.7199]], "relaxed_in": "r²SCAN", "starting_structure": "a guess, made by putting other elements into another crystal's structure, and relaxing or resizing it with learned potentials"}, "values": {"gap_slope_with_pressure_meV_per_GPa": 43.2, "gap_slope_with_log_volume_eV": -3.5, "least_direct_gap_slope_with_log_volume_eV": -3.58, "hydrostatic_bulk_modulus_GPa": 80.9}, "ground_state": {"method": "r²SCAN", "program": "dft", "energy_above_hull_meV_per_atom": 0, "band_gap_eV": 2.08, "band_gap_with_spin_orbit_eV": 2.1, "magnetic_order": "none"}, "notes_on_the_results": {"notes": ["With 2% less and more volume (steps of 0.02 in ln V), and the shape and atoms relaxed, the pressure changes by +1.69 and −1.54 GPa, which is a bulk modulus of 80.9 GPa. Each 1% of volume changes a by 0.27%, b by 0.27% and c by 0.45%, and the angles too.", "The r²SCAN gap changes by +70 meV when squeezed and by −69 meV when stretched, so dE/d ln V is −3.50 eV and dE/dP is 43.2 meV per GPa.", "The least direct gap changes by +72 meV when squeezed and by −71 meV when stretched, so its dE/d ln V is −3.58 eV and its dE/dP is 44.2 meV per GPa."]}, "run_times": {"this_property": ["r²SCAN relaxation in a fixed cell, 7 runs (12 atoms, 256 k-points): from 6 s (1 step) to 57 s (4 steps) on 16 vCPUs, summing to 2.7 min.", "r²SCAN single point with band energies, 3 runs (12 atoms, 63 k-points, bands at 77 k-points): 26 to 27 s each on 4 vCPUs (Intel Xeon), summing to 80 s.", "Together these used 49 vCPU-minutes."]}}